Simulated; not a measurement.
{"formula": "Te2SeO7", "space_group": "Pmn2_1", "property": "lattice thermal conductivity", "of": {"temperature_K": 300}, "method": {"name": "the phonons' Boltzmann equation with three-phonon, four-phonon and isotope scattering, and wave-like tunnelling between branches, on forces from r²SCAN+rVV10", "program": "The DFT code, phono3py 4.13 and FourPhonon 1.3, with our own scripts for the force constants", "known_error": "In our test of r²SCAN+rVV10 near 300 K on 14 crystals of layers or chains, and none of molecules, it was typically a factor of 1.4 from the measured value, and mostly too high."}, "notes": ["The crystal is taken as perfectly ordered, and any mixing of its elements on one kind of site, as in a solid solution, would usually lower the conductivity, and greatly if their masses differ widely.", "The conductivity is a mean over directions, for the perfect lattice as it is at 0 K, whether or not that survives to this temperature.", "The force constants were fitted to the forces in 70 randomly displaced supercells, with Born charges found by perturbation theory with r²SCAN.", "Across weak bonds the value is the least sure: in three layered crystals, other random supercells moved it by 11 to 24%, and the ratio of the best direction to the worst by up to 37%.", "The strongest bonds set the cubic forces' share, which says little of a loosely held atom.", "The carriers' medians are weighted by the heat that each mode carries, and that of the free path needn't be the product of the other two. These medians follow whichever modes still carry the heat, so more scattering can raise them.", "Branches are counted from the lowest at each wavevector.", "The phonons' mesh has 315 wavevectors, and a listed mode's share of the heat is that of all its equivalent wavevectors together. The modes nearest Γ also stand for the longer waves that the mesh misses, so their shares, and those of the lowest frequencies, depend on the mesh. The four-phonon rates are sampled at random, so the lifetime and share of a mode that is scattered mostly that way can be far off.", "Tunnelling between branches is in the conductivity, and is left out of the shares of the heat and of the medians.", "The grains' walls are taken to scatter every phonon. The values by axis within one grain have the bulk crystal's tunnelling.", "An element's sites are numbered in the order in which the structure lists them.", "Wavevectors q are in the reciprocal axes of the conventional cell.", "The values leave out spin–orbit coupling.", "The remaining notes are on the crystal's structure and ground state.", "The gap in r²SCAN+rVV10 is typically 20 to 30% too narrow, by our tests."], "values": {"conductivity_W_per_m_K": 1.6, "conductivity_by_axis_W_per_m_K": {"a": 1.3, "b": 1.3, "c": 2.3}, "isotopically_pure_conductivity_W_per_m_K": 1.6, "conductivity_in_100_nm_grains_W_per_m_K": 1.3, "conductivity_by_axis_within_one_100_nm_grain_W_per_m_K": {"a": 1.1, "b": 1.1, "c": 1.9}, "frequency_below_which_heat_is_carried_in_100_nm_grains_cm-1": {"50%": 45, "90%": 247}, "percent_of_heat_by_the_lowest_three_branches_in_100_nm_grains": 64, "lattice_thermal_diffusivity_mm2_per_s": 0.78, "isochoric_heat_capacity_MJ_per_m3_K": 2.07, "heat_carriers": {"median_free_path_nm": 14, "median_speed_km_per_s": 1.8, "median_lifetime_ps": 7.6, "percent_of_heat_capacity_that_carries_half_the_heat": 1.1}, "frequency_below_which_heat_is_carried_cm-1": {"50%": 39, "90%": 202}, "percent_of_heat_by_frequency_cm-1": {"0 to 50": 63, "50 to 100": 19, "100 to 150": 3, "150 to 200": 5, "200 to 250": 2, "250 to 300": 1, "300 to 350": 1, "350 to 400": 1, "400 to 450": 1, "over 450": 5}, "percent_of_heat_by_branch": {"1": 22, "2": 26, "3": 23, "4": 4, "5": 4, "6": 2, "7 to 60": 20}, "modes_that_carry_the_most_heat": [{"branch": 3, "at": "q = (0, 0, 1/9)", "equivalent_wavevectors": 2, "frequency_cm-1": 27, "speed_km_per_s": 3.2, "lifetime_ps": 27, "percent_of_heat": 3.5}, {"branch": 3, "at": "q = (0, 1/7, 1/9)", "equivalent_wavevectors": 4, "frequency_cm-1": 38, "speed_km_per_s": 3.3, "lifetime_ps": 14, "percent_of_heat": 3.2}, {"branch": 2, "at": "q = (0, 0, 1/9)", "equivalent_wavevectors": 2, "frequency_cm-1": 20, "speed_km_per_s": 2.5, "lifetime_ps": 40, "percent_of_heat": 3.1}, {"branch": 3, "at": "q = (0, 1/7, 0)", "equivalent_wavevectors": 2, "frequency_cm-1": 22, "speed_km_per_s": 3.3, "lifetime_ps": 27, "percent_of_heat": 2.9}, {"branch": 1, "at": "q = (1/5, 1/7, 1/9)", "equivalent_wavevectors": 8, "frequency_cm-1": 23, "speed_km_per_s": 2.0, "lifetime_ps": 16, "percent_of_heat": 2.3}, {"branch": 3, "at": "q = (1/5, 0, 0)", "equivalent_wavevectors": 2, "frequency_cm-1": 29, "speed_km_per_s": 3.5, "lifetime_ps": 15, "percent_of_heat": 2.3}, {"branch": 2, "at": "q = (1/5, 1/7, 1/9)", "equivalent_wavevectors": 8, "frequency_cm-1": 25, "speed_km_per_s": 2.0, "lifetime_ps": 14, "percent_of_heat": 2.0}, {"branch": 3, "at": "q = (1/5, 1/7, 1/9)", "equivalent_wavevectors": 8, "frequency_cm-1": 45, "speed_km_per_s": 2.6, "lifetime_ps": 7.6, "percent_of_heat": 1.9}], "heat_capacity_weighted_anharmonic_linewidth_percent_of_frequency": 2.8, "cubic_forces_at_classical_thermal_displacements_percent_of_harmonic": 15, "four_phonon_percent_of_heat_carrying_phonons_scattering": 16, "tunnelling_percent_of_conductivity": 15}, "structure": {"cell": {"a": 8.577, "b": 7.371, "c": 4.768}, "sites": [["Te", "4b", 0.2062, 0.1709, 0], ["Se", "2a", 0, 0.4595, 0.4315], ["O", "2a", 0, 0.103, 0.1293], ["O", "2a", 0, 0.3027, 0.6792], ["O", "2a", 0, 0.6649, 0.5561], ["O", "4b", 0.1588, 0.431, 0.2363], ["O", "4b", 0.2147, 0.9165, 0.8469]], "relaxed_in": "r²SCAN+rVV10", "starting_structure": "a calculated one from the Open Quantum Materials Database"}, "ground_state": {"method": "r²SCAN+rVV10", "program": "dft", "energy_above_hull_meV_per_atom": 37, "magnetic_order": "none"}, "notes_on_the_results": {"notes": ["The conductivity would be 19% higher without four-phonon scattering, and 1% lower in the relaxation-time approximation.", "Our own correction for the longest sound waves, which phono3py's mesh samples poorly, gives 12% of the conductivity.", "Tunnelling isn't calculated again for the mean values without four-phonon scattering, with one isotope of each element and in grains, but is held at 0.25 W/(m K).", "By the fitted force constants, the lowest optical mode at Γ is 49 cm⁻¹, moving the atoms mostly along c, with 72% of its kinetic energy on Te and 26% on O (25% on O5); and the lowest mode of the waves that double the cell, at q = (1/2, 0, 0), is 29 cm⁻¹, with 66% of its kinetic energy on Te, 23% on O (14% on O5) and 10% on Se. Under 40 cm⁻¹ the fit can be off by tens of cm⁻¹, and can hide a weak instability.", "A separate calculation of its harmonic spectrum, by frozen waves, found no imaginary mode at its own wavevectors."]}, "run_times": {"this_property": ["Drawing of randomly displaced supercells: 2 s on 4 vCPUs (Intel Xeon).", "r²SCAN+rVV10 single point, 74 runs: from 7 s (60 atoms, 4 k-points) to 29 s (100 atoms, 6 k-points) on 16 vCPUs (AMD EPYC), summing to 18 min.", "r²SCAN DFPT permittivity and Born charges with their ground state (20 atoms, 45 k-points, further k-points of its own for the field's response): 19 s on 16 vCPUs (AMD EPYC).", "phono3py and FourPhonon, phonon Boltzmann transport with three-phonon scattering and randomly sampled four-phonon processes, after a fit of force constants to given forces (20 atoms, 315 three-phonon q-points): 7.1 min on 16 vCPUs (AMD EPYC).", "Together these used 6.8 vCPU-hours."]}}